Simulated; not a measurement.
{"formula": "TaS3", "space_group": "P2_1/m", "property": "electric field gradients and quadrupole couplings", "method": {"name": "r²SCAN+rVV10", "program": "dft", "known_error": "In our tests on 74 crystals, 83 quadrupole couplings of various elements lay typically 10% from the measured ones, and within 25% four times in five, though small ones can be far off."}, "notes": ["The gradients are for atoms at rest. Vzz is the tensor's principal value of largest size. A coupling is the size of eQVzz/h, for the isotope's tabulated quadrupole moment Q (Stone, IAEA, INDC(NDS)-0833, 2021). A site's number counts its element's sites in the structure's order.", "Spin–orbit coupling is left out, which can move the gradients at and beside Ta. In our tests it moved some heavy elements' by next to nothing, and Bi's in Bi₂Se₃ by over half.", "The remaining notes are on the crystal's structure and ground state.", "A crystal with this formula and space group has been made, but this one began from another, predicted structure, and needn't have the same arrangement of atoms."], "caution": "Some of these results are doubtful; see the notes after them.", "values": {"sites": {"Ta1": {"Vzz_1e21_V_per_m2": -7.56, "asymmetry": 0.55, "isotope": "181Ta", "quadrupole_coupling_size_MHz": 579, "highest_NQR_line_MHz": 120}, "Ta2": {"Vzz_1e21_V_per_m2": -5.8, "asymmetry": 0.81, "isotope": "181Ta", "quadrupole_coupling_size_MHz": 445, "highest_NQR_line_MHz": 88.7}, "S1": {"Vzz_1e21_V_per_m2": 2.75, "asymmetry": 0.83, "Vzz_axis": "towards a neighbouring Ta", "isotope": "33S", "quadrupole_coupling_size_MHz": 4.62, "highest_NQR_line_MHz": 2.56}, "S2": {"Vzz_1e21_V_per_m2": 4.23, "asymmetry": 0.81, "Vzz_axis": "at 50° to its shortest bond (to Ta)", "isotope": "33S", "quadrupole_coupling_size_MHz": 7.1, "highest_NQR_line_MHz": 3.92}, "S3": {"Vzz_1e21_V_per_m2": 12.8, "asymmetry": 0.25, "Vzz_axis": "towards a neighbouring S", "isotope": "33S", "quadrupole_coupling_size_MHz": 21.4, "highest_NQR_line_MHz": 10.8}, "S4": {"Vzz_1e21_V_per_m2": 22.1, "asymmetry": 0.13, "Vzz_axis": "towards a neighbouring S", "isotope": "33S", "quadrupole_coupling_size_MHz": 37.1, "highest_NQR_line_MHz": 18.6}, "S5": {"Vzz_1e21_V_per_m2": -5.83, "asymmetry": 0.55, "Vzz_axis": "along c", "isotope": "33S", "quadrupole_coupling_size_MHz": 9.78, "highest_NQR_line_MHz": 5.13}, "S6": {"Vzz_1e21_V_per_m2": 2.46, "asymmetry": 0.62, "Vzz_axis": "at 52° to its shortest bond (to Ta)", "isotope": "33S", "quadrupole_coupling_size_MHz": 4.13, "highest_NQR_line_MHz": 2.19}}}, "structure": {"cell": {"a": 9.404, "b": 3.386, "c": 9.869, "beta": 107.43}, "sites": [["Ta", "2e", 0.0529, 0.25, 0.3294], ["Ta", "2e", 0.37, 0.25, 0.8078], ["S", "2e", 0.1157, 0.25, 0.6028], ["S", "2e", 0.4307, 0.25, 0.0896], ["S", "2e", 0.5901, 0.25, 0.3679], ["S", "2e", 0.7387, 0.25, 0.6007], ["S", "2e", 0.7983, 0.25, 0.1297], ["S", "2e", 0.9188, 0.25, 0.8396]], "relaxed_in": "r²SCAN+rVV10", "starting_structure": "a guess, made by putting other elements into another crystal's structure, and relaxing or resizing it with learned potentials"}, "ground_state": {"method": "r²SCAN+rVV10", "program": "dft", "energy_above_hull_meV_per_atom": 8, "magnetic_order": "none"}, "notes_on_the_results": {"notes": ["By Löwdin's projections, S3's p orbital along the axis of Vzz holds 1.23 electrons, and the two across it 1.58 each on average; S4's p orbital along the axis of Vzz holds 1.06 electrons, and the two across it 1.56 each on average; S5's p orbital along the axis of Vzz holds 1.60 electrons, and the two across it 1.44 each on average. These counts move charge from anions to cations, so they compare only between sites with like neighbours, and to about 0.03 electron. In our tests such counts followed large changes of a gradient, but not always those of about 10%.", "Where the asymmetry is near 1, Vzz's sign and axis say little.", "The remaining notes are on the crystal's structure and ground state.", "The crystal lies 8 meV per atom above another structure of this formula, a measured one (COD 4514335) in space group P2_1/m too but with its atoms arranged differently.", "In r²SCAN+rVV10, a gap as narrow as this crystal's is often half the real one, or less."]}, "run_times": {"this_property": ["r²SCAN+rVV10 single point with electric field gradients (16 atoms, 140 k-points): 9 s on 16 vCPUs (AMD EPYC).", "r²SCAN+rVV10 single point (16 atoms, 140 k-points): 11 s on 16 vCPUs (AMD EPYC).", "Together these used 5.3 vCPU-minutes."]}}